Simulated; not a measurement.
{"formula": "BaMgH4", "space_group": "Cmcm", "property": "refractive index and optical absorption", "method": {"name": "r²SCAN by independent particles, moved to HSE06's gap, without excitons, local fields, phonons or spin–orbit coupling", "program": "dft", "known_error": "In our tests on 54 crystals with direct gaps over 1.2 eV, it missed the refractive index measured below the gap by 3% on average, while Abbe numbers were about a quarter too high, and absorption near the edge was often only half the measured."}, "notes": ["The onsets share the error of HSE06's gap. In our tests on 150 semiconductors to which it gave 1 to 4 eV, HSE06 missed the measured gap by 0.3 eV on average, and was up to about 1 eV too narrow in ionic ones.", "Coordinates of k are in the reciprocal axes of the conventional cell.", "The remaining notes are on the crystal's structure and ground state.", "The gap in r²SCAN is typically 20 to 30% too narrow, by our tests."], "values": {"refractive_index_at_long_wavelengths": 1.98, "electronic_permittivity": 3.92, "refractive_index_at_589_nm": 2.05, "refractive_index_at_589_nm_by_polarisation": {"along a": 2.08, "along b": 2.03, "along c": 2.05}, "birefringence_at_long_wavelengths": 0.044, "birefringence_at_589_nm": 0.048, "abbe_number": 19, "onset_of_direct_absorption_at_1_per_μm_eV": 3.64, "onset_above_band_gap_eV": 0.36, "onset_of_direct_absorption_at_10_per_μm_eV": 4.83, "direct_absorption_at_589_nm_per_μm": 0, "efficiency_of_an_ideal_solar_cell_0.5_μm_thick_by_direct_absorption_percent": 0.5}, "structure": {"cell": {"a": 4.17, "b": 13.681, "c": 5.68}, "sites": [["Ba", "4c", 0, 0.3629, 0.25], ["Mg", "4c", 0, 0.0961, 0.25], ["H", "4a", 0, 0, 0], ["H", "4c", 0, 0.5836, 0.25], ["H", "8f", 0, 0.1891, 0.0083]], "relaxed_in": "r²SCAN", "starting_structure": "a calculated one from the Materials Project"}, "ground_state": {"method": "r²SCAN", "program": "dft", "energy_above_hull_meV_per_atom": 5, "magnetic_order": "none"}, "notes_on_the_results": {"notes": ["Every transition is moved up by 0.47 eV, which makes the least direct gap 3.60 eV, as in HSE06. The band gap in HSE06 is 3.28 eV, and without phonons nothing is absorbed between the two.", "The transition across r²SCAN's least direct gap, at a point near k = (0, 0.79, 0), is weak: its Kane energy 2|p|²/m is 0.84 eV, as a mean over polarisations (0.00 along a, 0.00 along b and 2.5 along c). The first transition at that point whose mean Kane energy is 1 eV or more lies 1.66 eV higher.", "Some polarisation reaches 1 per μm at 3.60 eV, and at 4.29 eV all of them do, a spread of 0.69 eV. By axis, it is first reached at 4.29 eV along a, 3.99 eV along b and 3.60 eV along c.", "Up to 11 eV, the mean ε₂, smoothed, has peaks of 6.7 at 5.5 eV and 6.6 at 6.5 eV."]}, "run_times": {"this_property": ["HSE06 single point with band energies (12 atoms, 72 k-points, bands at 3 k-points): 13 s on 16 vCPUs (AMD EPYC).", "r²SCAN single point with independent-particle optics, 2 runs (12 atoms, 135 k-points): 9 s (1 k-point for the optics, 30 empty bands) and 82 s (46 empty bands) on 4 vCPUs (AMD EPYC).", "Together these used 9.5 vCPU-minutes."]}}